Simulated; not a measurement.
{"formula": "Mg3CuIn", "space_group": "C2/m", "property": "plasma frequency and Fermi velocity", "method": {"name": "r²SCAN", "program": "The DFT code and BoltzTraP2 26.3.1", "known_error": "In our tests on 28 metals, its plasma frequencies missed the measured ones by 13% in the median and were mostly too high, most of all in the magnets Fe and FeSn, at 1.7 and 2.6 times the measured."}, "notes": ["BoltzTraP2 interpolated the bands from 2100 irreducible k-points. The sums over the Fermi surface are at 300 K, without spin–orbit coupling. The plasma frequency is Drude's, unscreened. All electrons are taken to have one mean free path λ, which isn't calculated. Correlations that make electrons heavier are left out."], "structure": {"cell": {"a": 10.241, "b": 4.525, "c": 8.752, "beta": 92.52}, "sites": [["Mg", "4i", 0.0922, 0, 0.3608], ["Mg", "4i", 0.1285, 0, 0.902], ["Mg", "4i", 0.3884, 0, 0.3655], ["Cu", "4i", 0.246, 0, 0.6079], ["In", "4i", 0.4086, 0, 0.8634]], "relaxed_in": "r²SCAN", "starting_structure": "a calculated one from the Alexandria database"}, "values": {"plasma_frequency_eV": 6.01, "rms_fermi_velocity_1e5_m_per_s": 9.36, "resistivity_times_mean_free_path_1e-16_ohm_m2": 13.6, "lowest_plasma_frequency_eV": 5.12, "highest_plasma_frequency_eV": 6.92, "resistivity_times_mean_free_path_along_best_axis_1e-16_ohm_m2": 10.7, "resistivity_times_mean_free_path_along_worst_axis_1e-16_ohm_m2": 18.0}, "ground_state": {"method": "r²SCAN", "program": "dft", "energy_above_hull_meV_per_atom": 52, "magnetic_order": "none"}, "notes_on_the_results": {"notes": ["The plasma frequency is 6.92 eV at 24° from the normal to the ab plane, 5.84 along b and 5.12 at 16° from [10−1], with a root mean square of 6.01. On their own k-mesh, these sums have 0.32 states per eV and atom at the Fermi level.", "The resistivity times λ is 10.7 × 10⁻¹⁶ Ω m² at 22° from [101], 14.0 along b and 18.0 at 13° from [10−1], with a harmonic mean of 13.6."]}, "run_times": {"this_property": ["r²SCAN single point with band energies, 8 runs (10 atoms, 240 k-points): from 9 s (bands at 105 k-points) to 27 s (bands at 1,050 k-points) on 16 vCPUs, summing to 2.4 min.", "BoltzTraP2, band interpolation and Boltzmann transport, 4 runs (10 atoms, 7 bands): from 11 s (105 irreducible k-points) to 28 s (2,100 irreducible k-points) on 4 vCPUs (Intel Xeon), summing to 66 s.", "Together these used 43 vCPU-minutes."]}}